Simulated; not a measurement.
{"formula": "Ba2CaNpS6", "space_group": "P2_1/c", "property": "magnetic ground state among collinear orders", "method": {"name": "r²SCAN+rVV10", "program": "dft", "known_error": "On compounds of Ce, Yb and the actinides in our tests, it told rightly whether a magnet has a net moment or is an antiferromagnet in 29 of 41, and gave moments to 30 of 43 that have no magnetic order."}, "notes": ["The moments are spins alone, and a site's is that within a sphere whose radius is about 0.4 of its atom's shortest bond.", "A label such as S1 counts that element's sites, in the structure's order.", "The values with spin–orbit coupling rest on a further run, with no atom moved and the spins started along c. All the others leave it out. A small change in an actinide's spin doesn't show that the coupling matters little.", "A partly filled 5f shell has several states in r²SCAN, and a calculation can end in one that is up to 0.1 eV per atom above the lowest, with another gap and another ranking of the magnetic orders.", "The moments on neptunium are the spins alone, without the orbital moment, which opposes the spin and is usually as large or larger. The real moments on neptunium, and their order, may be quite different, or they may vanish.", "r²SCAN puts the filled 5f levels of neptunium too high and the empty ones too low, so the real gap may be much wider than r²SCAN's."], "caution": "Some of these results are doubtful; see the notes after them.", "values": {"magnetic_order": "antiferromagnetic", "kind_of_order_is_decided_in_this_method": true, "net_moment_μB_per_formula_unit": 0.0, "site_moments_μB": {"Np": [1.58, -1.58], "S1": [0.09, -0.09], "S2": [0.09, -0.09], "S3": [0.08, -0.08]}, "with_spin_orbit": {"sizes_of_spin_moments_μB": {"Np": 1.41}}, "without_it_on_the_same_k_points": {"sizes_of_spin_moments_μB": {"Np": 1.58}}, "list_of_orders": [{"order": "the ground state's order (spins opposed in all of the Np–Np pairs at 7.12 Å, half at 7.25 Å and none at 7.41 Å)", "energy_meV_per_magnetic_atom": -4.3}, {"order": "spins opposed in none of the Np–Np pairs at 7.12 Å, half at 7.25 Å and all at 7.41 Å", "energy_meV_per_magnetic_atom": -3.7}, {"order": "spins opposed in all of the Np–Np pairs at 7.12 Å, half at 7.25 Å and all at 7.41 Å", "energy_meV_per_magnetic_atom": -3.0}, {"order": "spins opposed in none of the Np–Np pairs at 7.12 Å, all at 7.25 Å and none at 7.41 Å", "energy_meV_per_magnetic_atom": -3.0}, {"order": "parallel spins", "energy_meV_per_magnetic_atom": 0}]}, "structure": {"cell": {"a": 7.12, "b": 7.409, "c": 12.477, "beta": 124.84}, "sites": [["Ba", "4e", 0.2658, 0.0636, 0.7492], ["Ca", "2a", 0, 0, 0], ["Np", "2d", 0.5, 0, 0.5], ["S", "4e", 0.1781, 0.0166, 0.2608], ["S", "4e", 0.2527, 0.69, 0.0418], ["S", "4e", 0.3561, 0.2136, 0.0436]], "relaxed_in": "r²SCAN+rVV10", "starting_structure": "a calculated one from the Alexandria database"}, "ground_state": {"method": "r²SCAN+rVV10", "program": "dft", "energy_above_hull_meV_per_atom": 84}, "notes_on_the_results": {"notes": ["By their coarse meshes of k-points, the list's energies can be several meV off.", "Spins are opposed in all of the Np–Np pairs at 7.12 Å and in half at 7.25 Å. The spins form alternating (100) layers, 5.8 Å apart. With its spins parallel, the net moment is 1.00 μB per formula unit, which counts the spin outside the spheres too.", "This is the lowest state found from nine collinear starts. The list's distances and energies, per Np, are from rougher runs with fewer k-points, on the structure relaxed from parallel spins. With the full k-points, and relaxed only where that promised a gain, this state lies 3.7 meV per Np below parallel spins. Relaxing this order promised next to no gain, so its structure is the one to which the parallel start relaxed. The list leaves out further states, from −2.8 up."]}}